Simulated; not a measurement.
{"subject": "Diffusion of one P adatom on Ag(100)", "series": ["Adatoms on Ag(100), in which the adatom changes", "P adatoms on metals' fcc (100) faces, in which the substrate's metal changes"], "substrate": "The cell has Ag₈₀ and one adatom, in 11.53 × 11.53 Å at 90°, and is 23.7 Å high. It was cut from the fcc crystal (a = 4.077 Å in r²SCAN+rVV10), with close-packed rows along x, and its lowest 32 atoms are held. The clean slab was relaxed in each semilocal method, also from one random shake, which found nothing lower by over 0.02 eV. No other reconstruction was tried, whatever the real face does.", "method": {"r²SCAN+rVV10": "Plane-wave PAW in the DFT code, with a cutoff of 450 eV (the middle of a smooth one), 3 × 3 k-points centred on Γ, Gaussian smearing of 0.15 eV extrapolated to zero, and a dipole correction. Sites and saddles were run without spin, unless a test of each found a lower magnetic state. Each site and saddle is converged to 0.03 eV/Å on DFT's own forces, and each saddle's DFT curvature along its path is negative or nearly zero, unless a doubt says otherwise. Forces had an SCF tolerance of 1e-6 eV an atom, which is looser than the default. Each energy had the default, and the program's search for lower electronic states.", "PBEsol": "Converged in the same way at its own lattice constant (-0.6%), with a cutoff of 420 eV. Its points began at r²SCAN+rVV10's, and it had no search of its own for other sites or paths.", "RPBE": "Converged in the same way at its own lattice constant (+3.3%), with a cutoff of 420 eV. Its points began at r²SCAN+rVV10's, and it had no search of its own for other sites or paths.", "search": "The learned potential PET-MAD-S v1.6.0, corrected to this case's 6 r²SCAN+rVV10 points, proposed the structures. From 4 unlike places it found 1 site and traced 1 path between sites. Exchange with the surface's atoms isn't covered. Every energy here is DFT's, but which sites a saddle joins, and the stability of each point in other directions, rest on that corrected potential.", "left_out": "The energies have no zero-point or thermal part, and no spin–orbit coupling. The cell is neutral, and the surface has no defects but those named."}, "known_errors": ["Against 87 measured barriers on flat faces, mostly of metals, r²SCAN+rVV10's median error is 26% (0.08 eV), more often too high than too low, which misses our mark of 20%. Between cases that share an adatom or a substrate and differ by over 0.1 eV, it has the right order in 169 of 186 pairs, with a mean error of 47% of the mean difference. The measurements have errors too, and those of different laboratories sometimes differ severalfold. On the 67 that all three have, the median errors are 25% in r²SCAN+rVV10, 26% in PBEsol and 19% in RPBE.", "Against 26 measured adsorption energies of metal atoms, nearly all on metals, r²SCAN+rVV10's median error is 26% (0.53 eV; always guessing the measured median gives 15%), and it binds too strongly in 21. That misses our mark of 10%.", "A harder search from other starts, begun on another potential, was made for 24 random cases of this sort. It changed none of 31 barriers by over 0.03 eV, and 2 more had a value in only one of the searches. Rearranged structures are only met by chance, and it met one over 0.1 eV below the usual search's lowest in 1 of those cases. In one its lowest site was 1.6 eV (20%) higher.", "In 15 random cases on flat metals, two more layers with a finer k-mesh and more vacuum changed barriers by a mean of 0.01 eV (2% of their mean size) and at most 0.03 eV, and adsorption energies by a mean of 0.04 eV (1% or less of their mean size) and at most 0.14 eV. In 1 case the larger cell gave no barrier. In one more the two cells' lowest sites were unlike structures, 2.8 eV apart.", "In 11 random cases on flat metals, a wider cell changed barriers by a mean of 0.01 eV (3% of their mean size) and at most 0.07 eV, and adsorption energies by a mean of 0.04 eV (1% of their mean size) and at most 0.11 eV. In one more the two cells' lowest sites were unlike structures, 1.1 eV apart."], "meanings": "An adsorption energy is from the clean slab and the free atom, and is negative where the atom binds. A barrier for hopping is the highest saddle on the lowest route that was found from the adatom's lowest site to a copy of it, less that site's energy. A structure counts as rearranged, and not as a site, if an atom of the slab has left its place, or if the adatom lies over 2 Å below where it would touch the slab from above (by covalent radii).", "energies_eV": {"barrier for hopping, in the easiest direction": {"r²SCAN+rVV10": 1.044, "PBEsol": 1.09, "RPBE": 0.966}, "adsorption energy": {"r²SCAN+rVV10": -3.615, "PBEsol": -4.03, "RPBE": -3.069}}, "agreement_between_methods": ["The barrier for hopping spans 0.124 eV among these 3 methods, or 12% of their mean size.", "The adsorption energy spans 0.961 eV among these 3 methods, or 27% of their mean size.", "They agree on the sign of each energy that more than one of them gives."], "rates_per_second": {"about": "At 25, 100, 250 and 400 °C, for crossing one copy of that saddle from the site that its barrier counts from, by transition-state theory with no tunnelling or recrossing. Every method takes r²SCAN+rVV10's prefactors, which treat the adatom alone, on a held slab, as a quantum harmonic oscillator. The prefactors haven't been checked against measurements, and an error of 0.1 eV in a barrier changes a rate 49-fold at 25 °C and 5.6-fold at 400 °C.", "hopping, in the easiest direction": {"prefactor": "4.8e12, 4.8e12, 4.8e12, 4.8e12 (from vibrations of 6.5, 6.9 and 6.9 THz at the site, and 7.7 and 8.5 THz across the saddle)", "r²SCAN+rVV10": "1.1e-5, 3.8e-2, 4.2e2, 7.3e4", "PBEsol": "1.8e-6, 9.1e-3, 1.5e2, 3.3e4", "RPBE": "2.2e-4, 4.3e-1, 2.4e3, 2.8e5", "fastest_over_slowest": "1.2e2, 47, 16, 8.5"}}, "routes_in_r²SCAN+rVV10": {"barrier for hopping, in the easiest direction": "Routes of this height span the whole plane. On the corrected potential one of them has 1 move, of 2.9 Å, and advances by (0.0, -2.9) Å."}, "sites_and_saddles_in_r²SCAN+rVV10": {"lowest site": {"place": "a fourfold hollow", "nearest_neighbours_A": "4 Ag at 2.45", "height_over_the_clean_slab's_outermost_atom_A": 1.27, "most_displaced_atom_of_the_slab": "Ag, by 0.11 Å", "adatom's_Bader_charge_e": -0.36, "adatom's_Hirshfeld_moment_muB": 0.0, "change_in_the_work_function_eV": 0.26, "atoms_around_the_adatom_A": "P 0.00 0.00 0.00; Ag -1.51 1.51 -1.21; Ag 1.51 1.51 -1.21; Ag -1.51 -1.51 -1.21; Ag 1.51 -1.51 -1.21; Ag 0.00 0.00 -3.26"}, "saddle of the hop": {"energy_over_the_lowest_site_eV": 1.044, "place": "a bridge", "nearest_neighbours_A": "2 Ag at 2.32", "height_over_the_clean_slab's_outermost_atom_A": 1.63, "most_displaced_atom_of_the_slab": "Ag, by 0.19 Å", "adatom's_Bader_charge_e": -0.27, "adatom's_Hirshfeld_moment_muB": 0.0, "change_in_the_work_function_eV": 0.31, "adatom's_rough_share_of_the_motion_along_the_path": 0.91, "atoms_around_the_adatom_A": "P 0.00 0.00 0.00; Ag -1.63 0.00 -1.65; Ag 1.63 0.00 -1.65; Ag -1.44 2.86 -1.58; Ag 1.44 2.86 -1.58; Ag -1.44 -2.86 -1.58; Ag 1.44 -2.86 -1.58; Ag 0.00 -1.43 -3.62; Ag 0.00 1.43 -3.62"}}, "clean_surface": {"work_function_eV": {"r²SCAN+rVV10": 4.29, "PBEsol": 4.39, "RPBE": 4.06}, "top_layer's_d_band_centre_from_the_Fermi_level_eV": {"r²SCAN+rVV10": {"Ag": -4.38}}}, "free_atom": {"moment_muB": {"r²SCAN+rVV10": 3.0, "PBEsol": 3.0, "RPBE": 3.0}}, "run_times": ["r²SCAN+rVV10 relaxation of a bulk metal in the DFT code (1 atoms): 8 s on 8 vCPUs (AMD EPYC).", "r²SCAN+rVV10 relaxation of a clean slab (80 atoms): 456 s on 16 vCPUs (AMD EPYC).", "search for sites and paths on the learned potential PET-MAD-S v1.6.0 (81 atoms): 64 s on 8 vCPUs (AMD EPYC).", "r²SCAN+rVV10 single points that steer the search in the DFT code (81 atoms): 14 s on one H100.", "search for sites and paths on the learned potential PET-MAD-S v1.6.0, corrected to the DFT points so far, 2 runs (81 atoms): 125 to 133 s each on 8 vCPUs (Intel Xeon).", "r²SCAN+rVV10 points that settle a minimum, and its search for lower states, in the DFT code (81 atoms): 38 s on one H100.", "r²SCAN+rVV10 points that settle a saddle, and its search for lower states, in the DFT code (81 atoms): 47 s on one H100.", "r²SCAN+rVV10 single point of a clean slab, with the search for lower states, in the DFT code (80 atoms): 440 s on 16 vCPUs (AMD EPYC).", "r²SCAN+rVV10 states of a free atom in the DFT code (1 atoms): 36 s on 8 vCPUs (AMD EPYC).", "r²SCAN+rVV10 single points for the adatom's vibrations in the DFT code, 2 runs (81 atoms): 24 to 27 s each on one H100.", "PBEsol relaxation of a bulk metal in the DFT code (1 atoms): 8 s on 8 vCPUs (AMD EPYC).", "PBEsol relaxation of a clean slab, 2 runs (80 atoms): 26 to 237 s each on 16 vCPUs (AMD EPYC).", "PBEsol single point of a clean slab, with the search for lower states, in the DFT code (80 atoms): 247 s on 16 vCPUs (AMD EPYC).", "PBEsol states of a free atom in the DFT code (1 atoms): 12 s on 8 vCPUs (AMD EPYC).", "PBEsol points that settle a minimum, and its search for lower states, in the DFT code (81 atoms): 28 s on one H100.", "PBEsol points that settle a saddle, and its search for lower states, in the DFT code (81 atoms): 38 s on one H100.", "RPBE relaxation of a bulk metal in the DFT code (1 atoms): 8 s on 8 vCPUs (AMD EPYC).", "RPBE relaxation of a clean slab, 2 runs (80 atoms): 24 to 261 s each on 16 vCPUs (AMD EPYC).", "RPBE single point of a clean slab, with the search for lower states, in the DFT code (80 atoms): 280 s on 16 vCPUs (AMD EPYC).", "RPBE states of a free atom in the DFT code (1 atoms): 13 s on 8 vCPUs (AMD EPYC).", "RPBE points that settle a minimum, and its search for lower states, in the DFT code (81 atoms): 35 s on one H100.", "RPBE points that settle a saddle, and its search for lower states, in the DFT code (81 atoms): 38 s on one H100."]}